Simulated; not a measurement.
{"formula": "Mg2Ni3P", "space_group": "R-3m", "property": "orbital make-up of the electronic states", "method": {"name": "r²SCAN, with Löwdin's projections of the states", "program": "our DFT code", "known_error": "In our tests on 61 crystals, our DFT code and VASP agreed within 0.05 eV on a centre and 1 point on a share nine times in ten, but another choice of orbitals often changes a share by 10 to 60% of itself, and typically moves a centre by 0.1 eV, or by 0.3 for an early metal's d and 0.7 for a metal's p."}, "notes": ["Our DFT code projects the states on free atoms' orbitals, made orthogonal by Löwdin's method, and our own script averages over energy, so counts and shares are approximate.", "A shell's centre is the mean energy of the middle 80% of its filled states, over all its element's atoms, and its marks are the means around their 10% and 90% points. Its count includes its share of the bonds, so a formally empty shell has one too.", "Energies are from the Fermi level, and states are counted down to −12 eV, or −17 for P 3p. A shell may have gaps between its marks, so its centre is a mean and needn't be a level. Weight in a distant band can pull a mark far out, and the centre too.", "Densities of states are of both spins, and are converged to about 5%, except beside narrow peaks and in dips. Those at the Fermi level are averaged over about 0.1 eV, so beside a steep edge they take in its tail.", "The rest of the states lies in shells that aren't named, such as most elements' outer s, or in no orbital, as between the atoms. Most metals' empty p shells aren't projected on, so their neighbours' counts and shares take in part of that weight."], "structure": {"cell": {"a": 4.932, "c": 10.767}, "sites": [["Mg", "6c", 0, 0, 0.3742], ["Ni", "9d", 0.5, 0, 0.5], ["P", "3a", 0, 0, 0]], "relaxed_in": "r²SCAN", "starting_structure": "a calculated one from the Materials Project"}, "values": {"filled_shells": {"Ni 3d": {"electrons_per_atom": 9.0, "centre_eV": -2.26, "lower_mark_eV": -3.9, "upper_mark_eV": -1.0}, "P 3p": {"electrons_per_atom": 4.1, "centre_eV": -5.57, "lower_mark_eV": -7.5, "upper_mark_eV": -2.0}}, "states_at_the_fermi_level_per_eV_per_atom": 0.53, "mean_states_per_eV_per_atom_in_ranges_from_the_fermi_level": {"−1.5 to 0 eV": 0.87, "−0.3 to 0 eV": 0.37, "0 to 0.3 eV": 0.56, "0 to 1.5 eV": 0.35}, "shares_at_the_fermi_level_percent": {"Ni 3d": 51, "P 3p": 11, "the rest": 38}, "states_at_the_fermi_level_per_eV_per_atom_of_its_element": {"Ni 3d": 0.54, "P 3p": 0.34}}, "ground_state": {"method": "r²SCAN", "program": "our DFT code", "energy_above_hull_meV_per_atom": 0, "magnetic_order": "none"}, "notes_on_the_results": {"notes": ["Within 1.5 eV of the Fermi level the density of states, per eV and atom and averaged over about 0.1 eV, is highest (2.08) at −1.45 eV. Within 1.5 eV of the Fermi level it is lowest (0.21) at +1.35 eV."]}, "run_times": {"this_property": ["Our DFT code, r²SCAN single point with density of states (6 atoms, 9×9×9 k-mesh, 17×17×17 k-mesh for the density of states): 6 s on 16 vCPUs (AMD EPYC)."]}}